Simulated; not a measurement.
{"formula": "AgCrZrS4", "space_group": "Cm", "property": "relaxed structure and formation energy", "method": {"name": "r²SCAN", "program": "dft", "known_error": "On compounds other than oxides and halides in our tests, it missed measured formation enthalpies by 0.06 eV per atom and volumes by 1.6% on average. Its competing phases and elements may have used any of our builds. Put on one zero, their energies agreed within 0.13 meV per atom in nine of ten, but about one magnetic run in fifty ended in another state."}, "notes": ["A learned potential took the relaxation's first steps, and DFT finished it. No distortion of lower symmetry was looked for, except any that an order of spins or orbitals brings, so the crystal may be unstable against one.", "The hull is built from a list of measured and predicted phases of these elements, in the same method. Most of those were relaxed by a learned potential and then loosely by DFT, which in a few left the potential's cell as it was.", "In our tests the cohesive energies of 22 transition metals missed by 0.4 eV per atom on average, and a compound carries its elements' errors in proportion.", "A label such as S1 counts that element's sites, in the structure's order.", "The formation energy is relative to fcc Ag, antiferromagnetic bcc Cr, ω-Zr (lower in r²SCAN than its usual form) and orthorhombic S₈.", "Its gap is called direct or indirect in the zone of the magnetic cell, which is twice as large as the crystal's primitive cell and folds its bands.", "r²SCAN can choose the wrong magnetic order, or give one to a crystal that really has none."], "caution": "Some of these results are doubtful; see the notes after them.", "structure": {"cell": {"a": 14.326, "b": 3.622, "c": 6.151, "beta": 116.84}, "sites": [["Ag", "2a", 0, 0, 0], ["Cr", "2a", 0.2551, 0, 0.2887], ["Zr", "2a", 0.7476, 0, 0.7628], ["S", "2a", 0.1347, 0, 0.4777], ["S", "2a", 0.3605, 0, 0.0692], ["S", "2a", 0.6476, 0, 0.0212], ["S", "2a", 0.8624, 0, 0.5465]], "relaxed_in": "r²SCAN", "before_relaxation": {"source": "a calculated one from the Materials Project", "space_group": "Cm", "cell": {"a": 14.083, "b": 3.637, "c": 6.109, "beta": 114.39}, "sites": [["Ag", "2a", 0, 0, 0], ["Cr", "2a", 0.2574, 0, 0.2887], ["Zr", "2a", 0.7485, 0, 0.7447], ["S", "2a", 0.1327, 0, 0.4769], ["S", "2a", 0.3594, 0, 0.0528], ["S", "2a", 0.653, 0, 0.0302], ["S", "2a", 0.8684, 0, 0.5331]]}}, "values": {"formation_energy_eV_per_atom": -1.162, "energy_above_hull_meV_per_atom": 32, "cohesive_energy_eV_per_atom": 4.57, "band_gap_eV": 1.0, "gap_is_direct": false, "least_direct_gap_eV": 1.1, "density_g_per_cm3": 4.42, "volume_Å3_per_atom": 20.34, "magnetic_order": "antiferromagnetic", "kind_of_order_is_decided_in_this_method": true, "net_moment_μB_per_formula_unit": 0.0, "dimensions_of_bonding": 3, "is_polar": true, "nearest_neighbours_Å": {"Cr–S": 2.44, "Zr–S": 2.53, "Ag–S": 2.59}, "neighbours": {"Ag": "6 S at 2.59 to 2.87 Å and 1 Zr at 3.23 Å [AgS₆ octahedron, uneven bonds, angles 78 to 104°]", "Cr": "6 S (3 at 2.44, 2 at 2.46 and 1 at 2.48 Å) [CrS₆ octahedron, angles 85 to 96°]", "Zr": "6 S at 2.53 to 2.59 Å and 1 Ag at 3.23 Å [ZrS₆ octahedron, angles 84 to 94°]", "S1": "1 Cr at 2.48 Å, 2 Zr at 2.53 Å and 1 Ag at 2.69 Å", "S2": "1 Cr at 2.44 Å, 2 Zr at 2.59 Å and 2 Ag at 2.87 Å", "S3": "2 Cr at 2.46 Å, 1 Zr at 2.58 Å and 2 Ag at 2.74 Å", "S4": "2 Cr at 2.44 Å, 1 Zr at 2.54 Å and 1 Ag at 2.59 Å"}, "shortest_distances_of_other_pairs_Å": {"Ag–Cr": 3.26, "Cr–Zr": 3.48, "Ag–Ag": 3.62, "Cr–Cr": 3.62, "Zr–Zr": 3.62}, "lowest_mixture_of_other_formulas": [{"formula": "AgCrS2", "space_group": "R-3m", "share_of_atoms": 0.571, "formation_energy_eV_per_atom": -0.744, "structure_is_by_analogy": true}, {"formula": "ZrS2", "space_group": "P-3m1", "share_of_atoms": 0.429, "formation_energy_eV_per_atom": -1.793, "structure_is_from": "the Materials Project"}], "energy_above_that_mixture_meV_per_atom": 32}, "notes_on_the_results": {"notes": ["Through its 6 S, Ag shares faces with 1 Cr and 1 Zr, edges with 2 Ag, and corners with 6 Cr and 6 Zr. Through its 6 S, Cr shares a face with 1 Ag, edges with 2 Cr and 4 Zr, and corners with 6 Ag. Through its 6 S, Zr shares a face with 1 Ag, edges with 4 Cr and 2 Zr, and corners with 6 Ag.", "Another structure of this formula, one from the Materials Project in space group Imma, lies 26 meV per atom below the crystal. That structure has a formation energy of −1.188 eV per atom and 20.6 Å³ per atom, and is listed with 14 atoms in its primitive cell. On its own mesh of k-points, that structure's gap is 0.9 eV in r²SCAN (a full calculation may find another magnetic order, and a gap that differs by about 1 eV).", "The AgCrS₂ in the mixture lies 14 meV per atom below a measured form, which is in space group R3m (COD 1534298).", "Without a U, the gap in r²SCAN of a compound with moments on an open d shell can be several times too narrow."]}, "run_times": {"relaxation_and_ground_state": ["The learned potential PET-OMat, first guess at the structure, which DFT may not use (7 atoms): 11 s on 4 vCPUs (AMD EPYC).", "r²SCAN single point, 11 runs: from 6 s (7 atoms, 60 k-points, light settings) to 23 s (7 atoms, 240 k-points, spin-polarised) on 4 vCPUs, summing to 2.5 min.", "r²SCAN single point, 6 runs (spin-polarised): from 10 s (14 atoms, 40 k-points, light settings) to 29 s (28 atoms, 48 k-points, light settings) on 16 vCPUs (AMD EPYC), summing to 96 s.", "r²SCAN relaxation (7 atoms, 135 k-points, spin-polarised, 6 steps): 11 s on 16 vCPUs (AMD EPYC).", "r²SCAN single point with band energies, 3 runs (14 atoms, 180 k-points, spin-polarised): from 16 s (bands at 20 k-points) to 35 s (bands at 99 k-points) on 16 vCPUs (AMD EPYC), summing to 71 s.", "Together these used 58 vCPU-minutes."]}}